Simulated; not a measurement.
{"subject": "In₂O₃ with Se on 2.08% of the O sites (9.5×10²⁰ cm⁻³)", "series": ["Dopants on 2.08% of the O sites of In₂O₃ (9.5×10²⁰ cm⁻³)", "Se on O in In₂O₃"], "host": {"name": "In₂O₃", "space_group": "Ia-3", "conventional_vectors_ang": {"a": [0.0, 0.0, -10.157], "b": [0.0, 10.157, 0.0], "c": [10.157, 0.0, 0.0]}, "about": "Its lattice was relaxed beforehand in our DFT code, with r²SCAN.", "conduction_edge_at": "Γ", "valence_edge_at": "0.19 of the way from Γ to H"}, "cell": {"about": "One neutral dopant in a periodic cell with the undoped lattice, so the dopants form an ordered array, all of them substitutional, with no pairs, clusters or compensating defects. It doesn't show whether so much can be dissolved, or how much of it would be active in a real sample. In particular, one neutral dopant can't form a negative DX centre by taking another's electron.", "formula": "In32O47Se", "nearest_dopants_apart_ang": 10.2, "vectors_ang": [[10.157, 0.0, 0.0], [0.0, 10.157, 0.0], [0.0, 0.0, 10.157]]}, "structure": {"method": "r²SCAN in VASP 6.6.1 (our patched build), on a k-mesh of 3×3×3, through Γ, with our own optimiser. PBEsol first relaxed 6 starts with no symmetry in a cell of 80 atoms: the dopant on its site, with its neighbours moved out or in, with a bond broken in either of two ways, and shaken. r²SCAN then relaxed the lowest few there, each with the symmetry that it nearly had, and the best once more with no symmetry and a bond stretched. A form with less symmetry is taken only if it's lower by about 0.03 eV. In r²SCAN, a dopant whose valence differs from the replaced atom's began with a moment, and unless one is given lost it, or was lower without it. A hybrid's own relaxation, which wasn't run, might trap a carrier that this leaves free.", "site": "O site, beside 4 In", "point_group": "1", "keeps_the_site's_symmetry": true, "dopant's_move_ang": 0.3, "bonds_ang": ["In 2.412", "In 2.487", "In 2.501", "In 2.567"], "the_replaced_atom's_bonds_ang": ["In 2.135", "In 2.183", "In 2.205", "In 2.228"], "atoms_near_the_dopant_ang": ["Se 0.000 0.000 0.000", "In -0.954 1.029 1.962", "In -0.831 -1.850 -1.441", "In 1.936 0.621 -1.456", "In 1.423 -1.692 1.305", "O -1.871 2.089 0.184", "O 0.556 -0.719 -2.796", "O 0.585 -0.313 2.969", "O 2.983 -0.712 0.145", "O 0.606 -3.057 -0.313", "O 0.644 2.097 -2.283", "O -2.272 -0.368 -2.284", "O -2.211 -0.685 2.476", "O -2.168 -2.659 0.143", "O 2.881 2.096 -0.299", "O 0.510 2.522 2.497", "In -0.816 0.853 -3.458", "In -0.812 3.388 -1.224", "In -3.324 1.197 -1.220", "O 0.160 -3.090 2.475", "In 2.055 3.395 1.291", "O -2.144 2.420 -2.647"]}, "lattice_strain": {"method": "r²SCAN in VASP 6.6.1 (our patched build): the doped cell's stress, less the undoped cell's and corrected for the plane waves' cutoff and the forces left on its atoms, over the host's stiffness. This is the strain that would free the cell, to first order, averaged over the dopant's orientations. It includes the free carriers' own effect. The bands below are at the undoped lattice, and the gap's further change is the undoped host's under this strain, in r²SCAN.", "known_error": "Against measured lattices, for 17 dopants in Si, Ge, diamond, GaAs, GaSb and two oxides, the median error in the strain over the dopants' density was 0.25 Å³, or 9%, with every sign right, which passed our check. In those oxides, Nb's in SrTiO₃ was 1% too large, and Sn's in In₂O₃ 37% too small. It has no layered host.", "mean_linear_strain_percent": 0.578, "linear_strain_over_the_dopants'_density_ang3": 6.05, "gap's_further_change_eV": -0.098}, "bands": {"method": "Each method is a self-consistent run in VASP 6.6.1 (our patched build) on the structure above, with a Gaussian smearing of 0.08 eV and no spin–orbit coupling. Our own script unfolds its orbitals by projecting them on the host's Bloch states. A doped cell's band edge is where most of the weight of the host's edge state has gone, so the dopant's own states may lie in the gap beyond it. Where the dopant splits degenerate states, an edge or valley is the mean of those that fold onto one k-point of the cell. Changes are from the same cell with no dopant, and an edge's own shift is against the mean potential at the cores of the host's atoms beyond the dopant's neighbours. A share on an atom is that of the weight within all the atoms' spheres. Carriers count as free where over half of their orbital (or 35%, if that gives a whole number of them) lies on the host's few states nearest the edge, or nearly all on its nearest dozen, and the edge itself holds some. Two filled orbitals that share one such state evenly count as one. The plane waves reach 430 eV, with the PAW files In_d_GW, O_GW and Se_GW. The array folds host states near the conduction edge onto each other, and the dopant's self-consistent potential mixes them. The scattering potential is the root-mean-square matrix element between those that first become nearly level, about 1.21 eV from the edge and 0.62 Å⁻¹ apart, times the cell's volume. Where a second band is nearly level at the same wavevector, the mean includes the element with it too, which may be zero by symmetry. In the Born approximation the rate of scattering between them goes as its square. It isn't a mobility, and says nothing of scattering between other states. It's left out where the dopant mixes them strongly with further levels. Levels are from the doped cell's valence edge, and their ranges are over the k-points that were run. The dopant's own are the states with over a quarter of their weight on it, within the energies that were looked at.", "known_error": "For 11 isovalent dopants in tetrahedral hosts and In₂O₃, HSE06's change of gap, with the lattice free, always had the measured sign, and a median error of 0.02 eV, or 18% (15 to 34% in the meta-GGAs). It missed our check on the differences between one host's dopants. In our tests on F in ZnO and Al in Si, a cutoff of 620 eV with finer grids moved the meta-GGAs' change of gap, Fermi level and mass by at most 1%. For Al in 54 atoms of Si, a finer k-mesh moved HSE06's by 3%, 1% and under 1%. The array's shape matters. For 147 dopants in two shapes of cell, scaled to one concentration, r²SCAN's change of gap differed by a median of 0.012 eV (28% of it), and for one in ten by over 0.04 eV, or more than its own size. ", "HSE06, a screened hybrid": {"k_mesh": "2×2×2, shifted off Γ", "spin": "It was run without spin.", "outcome": "It gives no free carriers.", "undoped_gap_eV": 2.587, "gap_change_eV": 0.075, "conduction_edge": {"shift_eV": 0.079, "weight_kept_percent": 97, "on_the_dopant_percent": 1.4}, "valence_edge": {"shift_eV": 0.004, "weight_kept_percent": 95, "on_the_dopant_percent": 1.5, "split_between": [{"shift_eV": -0.068, "weight_percent": 25}, {"shift_eV": 0.0, "weight_percent": 63}]}, "gap_between_the_cell's_filled_and_empty_bands_at_the_k_points_run_eV": 1.787, "conduction_band_at_the_level_that_one_electron_for_each_dopant_would_reach": {"slope_over_the_undoped_band's": 1.0, "with_only_the_seven_nearest_put_down_to_the_array": 1.0, "with_the_array's_own_slowing": 0.99, "weight_kept_percent": 96, "on_the_dopant_percent": 1.5, "mostly_in_its_shell": "p", "on_the_replaced_atom_when_undoped_percent": 1.0}, "scattering_potential_for_electrons_eV_ang3": 20.0, "impurity_bands_in_the_gap": [{"mean_eV": 0.47, "range_eV": [0.35, 0.62], "filled_percent": 100, "on_the_dopant_percent": 29, "on_its_neighbours_percent": 10, "can_hold_electrons": 4}, {"mean_eV": 0.86, "range_eV": [0.84, 0.87], "filled_percent": 100, "on_the_dopant_percent": 33, "on_its_neighbours_percent": 8, "can_hold_electrons": 2}], "dopant's_own_levels": [{"shell": "p", "range_at_its_few_k_points_eV": [0.35, 0.87], "on_the_dopant_percent": 31}], "energies_looked_at_eV": [-1.1, 6.2], "notes": ["The cell's own gap is narrower than that between these edges, since other states lie between them.", "Its k-mesh is too coarse to give a wide band's mean level or filling, and may part one such band into several entries."]}, "r²SCAN, a meta-GGA": {"k_mesh": "3×3×3, through Γ", "spin": "It was run without spin.", "outcome": "It gives no free carriers.", "undoped_gap_eV": 1.647, "gap_change_eV": 0.108, "conduction_edge": {"shift_eV": 0.085, "weight_kept_percent": 97, "on_the_dopant_percent": 1.3}, "valence_edge": {"shift_eV": -0.023, "weight_kept_percent": 91, "on_the_dopant_percent": 0.6, "split_between": [{"shift_eV": -0.068, "weight_percent": 24}, {"shift_eV": 0.004, "weight_percent": 62}]}, "gap_between_the_cell's_filled_and_empty_bands_at_the_k_points_run_eV": 1.024, "conduction_band_at_the_level_that_one_electron_for_each_dopant_would_reach": {"slope_over_the_undoped_band's": 1.0, "with_only_the_seven_nearest_put_down_to_the_array": 1.0, "with_the_array's_own_slowing": 0.99, "weight_kept_percent": 96, "on_the_dopant_percent": 1.5, "mostly_in_its_shell": "p", "on_the_replaced_atom_when_undoped_percent": 0.9}, "scattering_potential_for_electrons_eV_ang3": 22.0, "impurity_bands_in_the_gap": [{"mean_eV": 0.35, "range_eV": [0.2, 0.5], "filled_percent": 100, "on_the_dopant_percent": 25, "on_its_neighbours_percent": 9, "can_hold_electrons": 4}, {"mean_eV": 0.71, "range_eV": [0.69, 0.73], "filled_percent": 100, "on_the_dopant_percent": 29, "on_its_neighbours_percent": 7, "can_hold_electrons": 2}], "dopant's_own_levels": [{"shell": "p", "lies": "in the gap", "mean_eV": 0.54, "range_eV": [0.2, 0.73], "filled_percent": 100, "on_the_dopant_percent": 28}], "energies_looked_at_eV": [-1.2, 5.3], "notes": ["The cell's own gap is narrower than that between these edges, since other states lie between them."]}, "TASK, a meta-GGA made for band gaps": {"k_mesh": "3×3×3, through Γ", "spin": "It was run without spin.", "outcome": "It gives no free carriers.", "undoped_gap_eV": 2.672, "gap_change_eV": 0.089, "conduction_edge": {"shift_eV": 0.068, "weight_kept_percent": 97, "on_the_dopant_percent": 1.3}, "valence_edge": {"shift_eV": -0.021, "weight_kept_percent": 91, "on_the_dopant_percent": 0.7, "split_between": [{"shift_eV": -0.066, "weight_percent": 25}, {"shift_eV": 0.008, "weight_percent": 60}]}, "gap_between_the_cell's_filled_and_empty_bands_at_the_k_points_run_eV": 1.964, "conduction_band_at_the_level_that_one_electron_for_each_dopant_would_reach": {"slope_over_the_undoped_band's": 1.0, "with_only_the_seven_nearest_put_down_to_the_array": 1.0, "with_the_array's_own_slowing": 0.99, "weight_kept_percent": 96, "on_the_dopant_percent": 1.4, "mostly_in_its_shell": "p", "on_the_replaced_atom_when_undoped_percent": 0.9}, "scattering_potential_for_electrons_eV_ang3": 25.0, "impurity_bands_in_the_gap": [{"mean_eV": 0.24, "range_eV": [0.21, 0.26], "filled_percent": 100, "on_the_dopant_percent": 26, "on_its_neighbours_percent": 8, "can_hold_electrons": 2}, {"mean_eV": 0.5, "range_eV": [0.46, 0.54], "filled_percent": 100, "on_the_dopant_percent": 26, "on_its_neighbours_percent": 9, "can_hold_electrons": 2}, {"mean_eV": 0.78, "range_eV": [0.76, 0.8], "filled_percent": 100, "on_the_dopant_percent": 30, "on_its_neighbours_percent": 7, "can_hold_electrons": 2}], "dopant's_own_levels": [{"shell": "p", "lies": "in the gap", "mean_eV": 0.54, "range_eV": [0.21, 0.8], "filled_percent": 100, "on_the_dopant_percent": 28}], "energies_looked_at_eV": [-1.1, 6.3], "notes": ["The cell's own gap is narrower than that between these edges, since other states lie between them."]}, "LAK, a meta-GGA made for gaps and bonding": {"k_mesh": "3×3×3, through Γ", "spin": "It was run without spin.", "outcome": "It gives no free carriers.", "undoped_gap_eV": 1.913, "gap_change_eV": 0.117, "conduction_edge": {"shift_eV": 0.094, "weight_kept_percent": 97, "on_the_dopant_percent": 1.2}, "valence_edge": {"shift_eV": -0.023, "weight_kept_percent": 91, "on_the_dopant_percent": 0.6, "split_between": [{"shift_eV": -0.067, "weight_percent": 24}, {"shift_eV": 0.003, "weight_percent": 61}]}, "gap_between_the_cell's_filled_and_empty_bands_at_the_k_points_run_eV": 1.294, "conduction_band_at_the_level_that_one_electron_for_each_dopant_would_reach": {"slope_over_the_undoped_band's": 1.0, "with_only_the_seven_nearest_put_down_to_the_array": 1.0, "with_the_array's_own_slowing": 0.99, "weight_kept_percent": 96, "on_the_dopant_percent": 1.4, "mostly_in_its_shell": "p", "on_the_replaced_atom_when_undoped_percent": 0.9}, "scattering_potential_for_electrons_eV_ang3": 27.0, "impurity_bands_in_the_gap": [{"mean_eV": 0.34, "range_eV": [0.2, 0.5], "filled_percent": 100, "on_the_dopant_percent": 25, "on_its_neighbours_percent": 9, "can_hold_electrons": 4}, {"mean_eV": 0.72, "range_eV": [0.7, 0.74], "filled_percent": 100, "on_the_dopant_percent": 29, "on_its_neighbours_percent": 7, "can_hold_electrons": 2}], "dopant's_own_levels": [{"shell": "p", "lies": "in the gap", "mean_eV": 0.57, "range_eV": [0.2, 0.74], "filled_percent": 100, "on_the_dopant_percent": 28}], "energies_looked_at_eV": [-1.2, 5.5], "notes": ["The cell's own gap is narrower than that between these edges, since other states lie between them."]}, "agreement": "The methods agree on the number of free carriers. At the undoped lattice the gap widens in HSE06, r²SCAN, TASK and LAK."}, "run_times": ["PBEsol relaxation of a doped cell in VASP, 6 runs (80 atoms): 440 to 576 s each on 8 vCPUs (AMD EPYC, Intel Xeon).", "r²SCAN relaxation of a doped cell in VASP, 2 runs (80 atoms): 3,914 to 4,857 s each on 32 vCPUs (AMD EPYC).", "r²SCAN bands of the doped cell in VASP (80 atoms): 2,330 s on 32 vCPUs (AMD EPYC).", "r²SCAN bands of the undoped cell in VASP (80 atoms): 659 s on 32 vCPUs (AMD EPYC).", "TASK bands of the doped cell in VASP (80 atoms): 2,293 s on 32 vCPUs (Intel Xeon).", "the undoped cell's bands in VASP, with no result: 1,878 s on 32 vCPUs (Intel Xeon).", "TASK bands of the undoped cell in VASP (80 atoms): 966 s on 32 vCPUs (AMD EPYC).", "LAK bands of the doped cell in VASP (80 atoms): 1,655 s on 32 vCPUs (AMD EPYC).", "LAK bands of the undoped cell in VASP (80 atoms): 661 s on 32 vCPUs (Intel Xeon).", "HSE06 bands of the doped cell in VASP (80 atoms): 12,219 s on 32 vCPUs (AMD EPYC).", "HSE06 bands of the undoped cell in VASP (80 atoms): 4,072 s on 32 vCPUs (AMD EPYC).", "r²SCAN stress of the doped cell in VASP (80 atoms): 1,948 s on 32 vCPUs (AMD EPYC).", "r²SCAN stress of the undoped cell in VASP (80 atoms): 1,470 s on 16 vCPUs (AMD EPYC)."]}